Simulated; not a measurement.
{"material": "amorphous SiO₂/largely crystalline HfO₂ with an oxide layer of 75% Li and 25% Y", "family": "dipole layers between amorphous silica and largely crystalline hafnia", "design": {"dopant": "Y", "codopant": "Li", "share": 75}, "added_cations_1e14_per_cm2": {"Li": 5.44, "Y": 1.81}, "method": "Learned potentials made this structure. NEP89 quenched the two films, and PET-MAD relaxed them, and then, with every mass set to 25 u, melted the middle of the stack at 5000 K, held it at 3200 K for 4.5 ps, cooled it to 1400 K in 9 ps and then to 100 K, and relaxed it. r²SCAN at 500 eV (PAW, Γ point, dipole correction) then relaxed it for up to 12 steps, towards 0.12 eV/Å. Atoms tagged 0 stayed where the potentials put them, and those tagged 2 moved as one body. The undoped stacks' and crystalline oxides' values were calculated beforehand in the DFT code, with the same PAW files. A threshold shift is the vacuum step of a blank, which is the same stack with a layer of HfO₂, less this stack's.", "check_against_measurements": "This method missed its check: for six elements, differences between mean shifts were 0.32 V off, where 0.25 was allowed and predicting no change gives 0.44. That supports a large change's direction, and not its size. The other quantities are unchecked. No measured shift was compared for Li. Measured with Y alone, in other stacks: −0.14 V for 0.1 nm of its oxide, and −0.22 V for 0.7 nm (Zheng et al., IEEE Transactions on Electron Devices, 2022).", "limits": "There is no silicon channel, gate metal or fixed charge, and the layer was put at the interface by hand. The potentials have no explicit long-range electrostatics. PET-MAD's energies favour large dipoles more than r²SCAN's do, so it probably exaggerates differences between layers. The slab's free faces can set its gap. The melt's height is fixed by an assumed volume for each oxide, which the added thickness mostly repeats.", "note": "This is one small glass. Its step scatters from glass to glass by 0.6 to 1.2 V, depending on the layer, so only the mean of many is a prediction. A state's shares are as the DFT code divides it among the atoms, and another division would give other shares.", "zero_of_the_shifts": "The blank only adds HfO₂ to HfO₂, which should shift nothing, yet its vacuum step lies 0.26 ± 0.05 V from that of the stack with no layer, for an unknown cause. So the zero of these shifts is unsure by about that much, and those from the blank were mostly more negative than the measured ones.", "threshold_shift_of_all_cells_V": {"mean": -0.751, "standard_error": 0.082, "cells": 127, "mean_from_the_stack_with_no_layer": -0.49}, "r2SCAN": {"vacuum_step_hafnia_less_silica_eV": 0.042, "slab_gap_eV": 4.151, "highest_filled_state_shares": {"O": 0.95, "Si": 0.0, "Hf": 0.05, "Li": 0.0, "Y": 0.0}, "lowest_empty_state_shares": {"O": 0.65, "Si": 0.18, "Hf": 0.07, "Li": 0.06, "Y": 0.03}, "threshold_shift_V": -1.041, "largest_force_left_eV_per_angstrom": 0.059, "dopants": {"Li": {"effective_coordination_number": 3.06, "oxygen_bond_angstrom": 1.914, "share_of_its_oxygens_on_Si": 0.67, "share_of_its_oxygens_on_Hf": 0.56}, "Y": {"effective_coordination_number": 5.13, "oxygen_bond_angstrom": 2.248, "share_of_its_oxygens_on_Si": 0.36, "share_of_its_oxygens_on_Hf": 0.64}}, "Si_O_Si_bridges": 40, "oxygens_on_one_Si": 16, "O_O_bonds": 0}, "structure_from_the_learned_potentials": {"cell_angstrom": [10.5, 10.5, 28.0], "elements": "O O Si Si Si Si O Si O O O Si O O O O O O O O Si Si Si Si O O O O O O O Si O O O O O O Si O Si O O O Si Si Si Si O O Si Si Si O O O Si O O O O O O Si Si Si O O O O O O Hf O O O Hf O Hf O O Hf Hf O Hf O O O O Hf O Hf Hf O O O O O O O O O O O O O O O O Hf O O Hf Hf O Hf O O O O Hf Hf Hf O Hf Hf Hf Hf O O O O O O Hf O O O O Hf Hf O O Hf Li O Li Y O Li O O Li Li Li Y O O", "tags": "01000011111001110101001001000010001001101101101111101111101100010011000011211122222122212221112211222121211111121222211212121221121122211211212111111111111111", "positions_angstrom": [[1.488, 1.186, 6.998], [3.787, 1.589, 9.832], [5.208, 3.607, 6.342], [2.001, 6.512, 8.562], [0.108, 1.765, 7.692], [2.524, 10.424, 6.772], [9.943, 2.405, 11.724], [8.998, 3.328, 12.67], [4.376, 3.446, 11.684], [3.515, 1.163, 12.476], [9.862, 7.006, 16.74], [10.142, 4.735, 7.992], [2.964, 9.984, 8.29], [9.456, 8.916, 10.96], [4.316, 9.567, 10.297], [7.642, 2.409, 12.756], [0.076, 7.246, 5.198], [7.867, 0.559, 10.638], [6.92, 10.474, 6.21], [6.1, 0.408, 12.596], [5.449, 0.636, 6.544], [6.545, 5.991, 6.483], [4.292, 5.068, 11.669], [3.738, 6.014, 6.206], [5.057, 3.62, 7.958], [6.8, 3.975, 9.91], [7.717, 6.801, 5.727], [5.443, 2.107, 5.865], [2.614, 6.814, 5.374], [1.752, 9.341, 5.84], [2.11, 7.198, 10.011], [5.653, 4.68, 9.021], [9.348, 0.839, 7.183], [1.266, 7.563, 7.566], [7.032, 8.518, 10.799], [9.539, 5.99, 7.171], [3.376, 6.123, 7.792], [4.302, 9.132, 12.94], [8.163, 4.782, 10.246], [9.103, 8.836, 6.313], [4.631, 0.219, 13.145], [0.248, 1.655, 9.291], [10.342, 3.314, 7.212], [0.974, 0.245, 11.409], [9.904, 0.51, 15.841], [9.23, 7.217, 6.127], [3.414, 2.238, 11.252], [7.608, 0.874, 12.23], [4.71, 5.457, 10.095], [9.249, 4.232, 9.221], [0.623, 1.739, 10.862], [4.172, 0.146, 9.169], [2.989, 8.442, 13.645], [8.1, 6.371, 10.19], [0.132, 6.308, 11.646], [2.054, 7.94, 12.396], [1.671, 6.612, 11.507], [7.96, 9.428, 8.407], [1.887, 2.718, 11.121], [8.534, 4.634, 11.812], [6.523, 4.466, 5.916], [3.907, 4.44, 5.779], [3.986, 0.092, 6.024], [8.118, 9.507, 10.137], [1.427, 7.761, 5.95], [8.323, 10.082, 6.981], [5.146, 5.772, 12.795], [2.705, 5.439, 11.841], [5.176, 6.732, 6.016], [1.083, 5.178, 8.602], [6.45, 5.825, 8.134], [5.37, 0.556, 8.163], [7.513, 10.337, 18.55], [4.516, 2.733, 17.469], [7.512, 4.258, 20.98], [7.75, 6.748, 13.69], [5.259, 9.611, 16.269], [6.447, 8.472, 15.195], [7.512, 8.039, 22.359], [0.517, 6.792, 20.777], [4.012, 4.263, 20.989], [5.763, 5.374, 21.263], [4.01, 8.041, 22.364], [9.258, 5.709, 19.084], [5.762, 0.13, 21.271], [0.512, 4.262, 20.989], [9.262, 1.493, 22.751], [4.059, 5.655, 16.86], [2.261, 1.498, 22.759], [4.012, 2.794, 22.383], [5.762, 1.495, 22.749], [0.582, 6.293, 18.194], [7.542, 6.514, 18.427], [2.077, 7.64, 17.948], [2.262, 9.19, 22.796], [2.262, 3.942, 22.802], [7.3, 6.259, 16.432], [1.324, 5.198, 16.649], [9.258, 3.938, 22.801], [0.515, 9.516, 20.979], [4.004, 1.544, 20.796], [5.655, 0.264, 19.196], [2.261, 6.747, 22.742], [2.192, 0.217, 19.218], [7.511, 1.54, 20.794], [9.132, 9.625, 15.864], [0.743, 0.487, 16.877], [9.02, 1.807, 16.087], [7.696, 8.457, 18.277], [2.949, 3.996, 17.38], [9.342, 0.396, 19.097], [4.0, 6.792, 20.778], [8.564, 7.732, 15.377], [0.514, 8.04, 22.364], [5.764, 9.186, 22.791], [2.262, 0.136, 21.276], [7.512, 9.513, 20.972], [2.011, 9.611, 14.209], [3.421, 0.087, 16.965], [4.01, 9.517, 20.979], [0.016, 9.853, 12.973], [0.512, 2.793, 22.383], [3.904, 1.297, 18.681], [9.263, 6.743, 22.731], [0.547, 1.614, 18.747], [9.262, 5.374, 21.263], [2.262, 5.38, 21.268], [3.963, 6.798, 18.564], [6.666, 0.345, 16.811], [5.765, 3.94, 22.802], [0.334, 0.805, 14.486], [2.117, 2.767, 15.79], [5.76, 6.746, 22.729], [0.514, 1.545, 20.796], [7.512, 2.791, 22.379], [2.41, 5.338, 19.043], [9.87, 8.094, 13.644], [9.261, 9.183, 22.789], [4.424, 0.472, 14.738], [8.805, 7.128, 12.012], [9.264, 0.13, 21.272], [10.34, 3.226, 18.019], [7.51, 6.786, 20.775], [2.352, 0.827, 15.44], [7.233, 1.771, 15.792], [2.341, 2.656, 18.773], [2.504, 6.682, 16.096], [10.455, 3.615, 15.915], [8.682, 0.05, 13.084], [2.415, 9.193, 10.411], [5.763, 5.822, 19.095], [3.56, 7.476, 14.766], [5.36, 8.676, 11.406], [1.98, 9.46, 17.892], [6.788, 7.341, 9.373], [5.672, 6.438, 14.83], [4.875, 8.302, 17.666], [9.59, 3.862, 14.014]]}, "structure_after_r2SCAN": {"cell_angstrom": [10.5, 10.5, 28.0], "elements": "O O Si Si Si Si O Si O O O Si O O O O O O O O Si Si Si Si O O O O O O O Si O O O O O O Si O Si O O O Si Si Si Si O O Si Si Si O O O Si O O O O O O Si Si Si O O O O O O Hf O O O Hf O Hf O O Hf Hf O Hf O O O O Hf O Hf Hf O O O O O O O O O O O O O O O O Hf O O Hf Hf O Hf O O O O Hf Hf Hf O Hf Hf Hf Hf O O O O O O Hf O O O O Hf Hf O O Hf Li O Li Y O Li O O Li Li Li Y O O", "tags": "01000011111001110101001001000010001001101101101111101111101100010011000011211122222122212221112211222121211111121222211212121221121122211211212111111111111111", "positions_angstrom": [[1.488, 1.186, 6.998], [3.755, 1.575, 9.826], [5.208, 3.607, 6.342], [2.001, 6.512, 8.562], [0.108, 1.765, 7.692], [2.524, 10.424, 6.772], [9.907, 2.463, 11.701], [8.909, 3.367, 12.618], [4.342, 3.47, 11.637], [3.457, 1.21, 12.45], [9.893, 7.018, 16.548], [10.142, 4.735, 7.992], [2.964, 9.984, 8.29], [9.548, 8.985, 10.867], [4.38, 9.535, 10.254], [7.561, 2.436, 12.635], [0.076, 7.246, 5.198], [7.867, 0.591, 10.548], [6.92, 10.474, 6.21], [6.044, 0.4, 12.404], [5.449, 0.636, 6.544], [6.545, 5.991, 6.483], [4.266, 5.094, 11.647], [3.738, 6.014, 6.206], [5.057, 3.62, 7.958], [6.8, 3.97, 9.891], [7.717, 6.801, 5.727], [5.443, 2.107, 5.865], [2.614, 6.814, 5.374], [1.752, 9.341, 5.84], [2.126, 7.21, 9.993], [5.653, 4.68, 9.021], [9.348, 0.839, 7.183], [1.266, 7.563, 7.566], [7.146, 8.53, 10.85], [9.539, 5.99, 7.171], [3.376, 6.123, 7.792], [4.231, 9.178, 12.85], [8.149, 4.814, 10.201], [9.103, 8.836, 6.313], [4.605, 0.251, 13.046], [0.219, 1.663, 9.285], [10.342, 3.314, 7.212], [0.978, 0.317, 11.404], [9.922, 0.601, 15.709], [9.23, 7.217, 6.127], [3.366, 2.275, 11.217], [7.564, 0.898, 12.135], [4.696, 5.466, 10.072], [9.249, 4.229, 9.214], [0.591, 1.792, 10.851], [4.172, 0.146, 9.169], [2.933, 8.484, 13.57], [8.089, 6.395, 10.086], [0.097, 6.312, 11.551], [1.988, 7.983, 12.331], [1.631, 6.626, 11.473], [7.96, 9.428, 8.407], [1.854, 2.786, 11.063], [8.492, 4.689, 11.768], [6.523, 4.466, 5.916], [3.907, 4.44, 5.779], [3.986, 0.092, 6.024], [8.184, 9.54, 10.11], [1.427, 7.761, 5.95], [8.323, 10.082, 6.981], [5.134, 5.785, 12.76], [2.679, 5.467, 11.828], [5.176, 6.732, 6.016], [1.083, 5.178, 8.602], [6.45, 5.825, 8.134], [5.37, 0.556, 8.163], [7.564, 10.388, 18.444], [4.604, 2.792, 17.288], [7.544, 4.346, 20.804], [7.716, 6.806, 13.59], [5.33, 9.727, 16.169], [6.438, 8.553, 15.069], [7.544, 8.127, 22.182], [0.549, 6.88, 20.601], [4.044, 4.352, 20.813], [5.795, 5.463, 21.087], [4.042, 8.13, 22.188], [9.285, 5.782, 18.918], [5.794, 0.218, 21.095], [0.544, 4.351, 20.813], [9.294, 1.581, 22.575], [4.127, 5.724, 16.685], [2.293, 1.586, 22.582], [4.044, 2.882, 22.206], [5.794, 1.583, 22.573], [0.612, 6.298, 18.003], [7.568, 6.582, 18.295], [2.09, 7.674, 17.768], [2.294, 9.278, 22.619], [2.294, 4.03, 22.626], [7.299, 6.327, 16.308], [1.394, 5.24, 16.443], [9.29, 4.026, 22.624], [0.547, 9.605, 20.803], [4.036, 1.633, 20.62], [5.678, 0.325, 19.018], [2.293, 6.836, 22.566], [2.214, 0.306, 19.046], [7.543, 1.628, 20.618], [9.227, 9.679, 15.66], [0.78, 0.593, 16.721], [9.039, 1.876, 16.029], [7.763, 8.523, 18.062], [3.024, 4.056, 17.187], [9.388, 0.487, 18.927], [4.032, 6.881, 20.602], [8.557, 7.784, 15.262], [0.546, 8.128, 22.187], [5.796, 9.274, 22.614], [2.294, 0.224, 21.1], [7.544, 9.601, 20.796], [1.97, 9.657, 14.145], [3.451, 0.151, 16.825], [4.042, 9.605, 20.803], [-0.016, 9.902, 12.922], [0.544, 2.881, 22.207], [3.941, 1.369, 18.514], [9.295, 6.831, 22.555], [0.581, 1.714, 18.584], [9.294, 5.462, 21.087], [2.294, 5.468, 21.091], [3.992, 6.863, 18.404], [6.767, 0.424, 16.694], [5.797, 4.028, 22.625], [0.33, 0.947, 14.345], [2.221, 2.833, 15.586], [5.792, 6.834, 22.553], [0.546, 1.633, 20.62], [7.544, 2.879, 22.203], [2.463, 5.392, 18.857], [9.848, 8.116, 13.514], [9.293, 9.271, 22.612], [4.472, 0.516, 14.632], [8.762, 7.18, 11.936], [9.296, 0.218, 21.096], [10.43, 3.362, 17.852], [7.542, 6.875, 20.599], [2.388, 0.89, 15.303], [7.226, 2.07, 16.02], [2.397, 2.728, 18.568], [2.502, 6.737, 15.977], [10.554, 3.628, 15.73], [8.629, 0.075, 12.994], [2.456, 9.155, 10.452], [5.788, 5.887, 18.934], [3.514, 7.494, 14.648], [5.464, 8.776, 11.45], [2.02, 9.513, 17.748], [6.745, 7.397, 9.38], [5.626, 6.498, 14.802], [4.896, 8.369, 17.512], [9.426, 3.912, 13.986]]}, "run_times": ["melt and quench of 2 cells with the learned potential PET-MAD, 64 runs (158 atoms): 1,985 to 5,179 s each on 4 vCPUs (AMD EPYC, Intel Xeon).", "r²SCAN relaxation, 127 runs (158 atoms): 90 to 595 s each on 16 vCPUs (AMD EPYC, Intel Xeon).", "HSE06 single point, 4 runs (158 atoms): 403 to 1,016 s each on 16 vCPUs (AMD EPYC, Intel Xeon)."]}